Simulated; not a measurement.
{"formula": "AcTeF", "space_group": "P-6m2", "property": "spin–orbit splittings at the band edges", "method": {"name": "r²SCAN with spin–orbit coupling", "program": "dft", "known_error": "In our tests on 11 semiconductors with no atom heavier than tellurium, r²SCAN's split-off energies were typically 5% under the measured ones (in Carrier and Wei, arXiv:cond-mat/0403409), while its gaps are usually too narrow, and its spin splittings have had only one test against measurement (Sakano et al., arXiv:1205.3005)."}, "notes": ["The bands, and so the gap, were made self-consistent with spin–orbit coupling, with no atom moved.", "The remaining notes are on the crystal's structure and ground state.", "The gap in r²SCAN+rVV10 is typically 20 to 30% too narrow, by our tests.", "With spin–orbit coupling a gap in r²SCAN+rVV10 is usually too narrow, so it needn't be nearer the real one than the gap without."], "values": {"r²SCAN_gap_without_the_coupling_eV": 1.46, "r²SCAN_gap_with_the_coupling_eV": 1.17, "valence_top_at": "Γ", "conduction_bottom_at": "Γ", "valence_spin_splitting_meV": 1, "valence_spin_splitting_coefficient_α_eV_Å": 0.06, "conduction_spin_splitting_meV": 0, "conduction_spin_splitting_coefficient_α_eV_Å": "under 0.05"}, "structure": {"cell": {"a": 4.429, "c": 4.65}, "sites": [["Ac", "1a", 0, 0, 0], ["Te", "1d", "1/3", "2/3", 0.5], ["F", "1e", "2/3", "1/3", 0]], "relaxed_in": "r²SCAN+rVV10", "starting_structure": "a calculated one from the Alexandria database"}, "ground_state": {"method": "r²SCAN+rVV10", "program": "dft", "energy_above_hull_meV_per_atom": 0, "magnetic_order": "none"}, "notes_on_the_results": {"notes": ["Without the coupling, the valence edge at Γ has three levels within 454 meV. With it, the second pair of levels there lies 210 meV lower than the first, and the third 1.20 eV lower. The closest fit to one threefold level has a split-off energy of 1.02 eV. That doesn't count as a value, since levels so far apart may be unrelated, and fit by chance.", "Without the coupling, the conduction edge isn't a threefold level that lies clear of the other bands, so it gets no split-off energy.", "Spins at the valence edge: the band's two branches lie within 1 meV of each other. Near Γ they part by 2αk, with a linear coefficient α of 0.06 eV Å along [0 0 1] and next to nothing across it. The two branches carry next to no spin.", "Spins at the conduction edge: the band's two branches lie within 1 meV of each other. Near Γ they have no splitting that is linear in k, or one with a coefficient under 0.05 eV Å."]}, "run_times": {"this_property": ["r²SCAN single point, 2 runs (3 atoms): 5 s (5×5×5 k-mesh) and 13 s (648 k-points) on 4 vCPUs (Intel Xeon).", "r²SCAN single point with band energies, 2 runs (3 atoms, 5×5×5 k-mesh): 6 s (bands at 3 k-points) and 12 s (bands at 88 k-points) on 4 vCPUs (Intel Xeon).", "r²SCAN+SOC single point with band energies (3 atoms, 5×5×5 k-mesh, with a search for the band edges over many further k-points): 53 s on 4 vCPUs (Intel Xeon).", "Together these used 5.9 vCPU-minutes."]}}